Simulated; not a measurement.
{"formula": "Ca8Mg2Al", "space_group": "Imm2", "property": "plasma frequency and Fermi velocity", "method": {"name": "r²SCAN", "program": "The DFT code and BoltzTraP2 26.3.1", "known_error": "In our tests on 28 metals, its plasma frequencies missed the measured ones by 13% in the median and were mostly too high, most of all in the magnets Fe and FeSn, at 1.7 and 2.6 times the measured."}, "notes": ["BoltzTraP2 interpolated the bands from 639 irreducible k-points. The sums over the Fermi surface are at 300 K, without spin–orbit coupling. The plasma frequency is Drude's, unscreened. All electrons are taken to have one mean free path λ, which isn't calculated. Correlations that make electrons heavier are left out."], "values": {"plasma_frequency_eV": 2.34, "rms_fermi_velocity_1e5_m_per_s": 2.9, "resistivity_times_mean_free_path_1e-16_ohm_m2": 28.2, "lowest_plasma_frequency_eV": 2.12, "highest_plasma_frequency_eV": 2.61, "resistivity_times_mean_free_path_along_best_axis_1e-16_ohm_m2": 23.4, "resistivity_times_mean_free_path_along_worst_axis_1e-16_ohm_m2": 34.2}, "structure": {"cell": {"a": 5.436, "b": 17.894, "c": 8.067}, "sites": [["Ca", "2a", 0, 0, 0], ["Ca", "2b", 0, 0.5, 0.164], ["Ca", "4d", 0, 0.1515, 0.6124], ["Ca", "4d", 0, 0.2111, 0.0913], ["Ca", "4d", 0, 0.3965, 0.7925], ["Mg", "4d", 0, 0.3438, 0.3845], ["Al", "2a", 0, 0, 0.3989]], "relaxed_in": "r²SCAN", "starting_structure": "a calculated one from the Alexandria database"}, "ground_state": {"method": "r²SCAN", "program": "dft", "energy_above_hull_meV_per_atom": 50, "magnetic_order": "none"}, "notes_on_the_results": {"notes": ["The plasma frequency is 2.61 eV along a, 2.26 along c and 2.12 along b, with a root mean square of 2.34. On their own k-mesh, these sums have 0.89 states per eV and atom at the Fermi level.", "The resistivity times λ is 23.4 × 10⁻¹⁶ Ω m² along a, 29.1 along c and 34.2 along b, with a harmonic mean of 28.2."]}, "run_times": {"this_property": ["r²SCAN single point with band energies, 7 runs (11 atoms, 135 k-points): from 12 s (bands at 42 k-points) to 41 s (bands at 639 k-points) on 16 vCPUs (AMD EPYC), summing to 3.3 min.", "BoltzTraP2, band interpolation and Boltzmann transport, 4 runs (11 atoms, 9 bands): from 2 s (42 irreducible k-points) to 4 s (639 irreducible k-points) on 4 vCPUs (AMD EPYC), summing to 11 s.", "Together these used 53 vCPU-minutes."]}}